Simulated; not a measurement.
{"material": "amorphous SiO₂/largely crystalline HfO₂ with an oxide layer of 75% Lu and 25% Ca", "family": "dipole layers between amorphous silica and largely crystalline hafnia", "design": {"dopant": "Ca", "codopant": "Lu", "share": 75}, "added_cations_1e14_per_cm2": {"Ca": 1.81, "Lu": 5.44}, "method": "Learned potentials made this structure. NEP89 quenched the two films, and PET-MAD relaxed them, and then, with every mass set to 25 u, melted the middle of the stack at 5000 K, held it at 3200 K for 4.5 ps, cooled it to 1400 K in 9 ps and then to 100 K, and relaxed it. r²SCAN at 500 eV (PAW, Γ point, dipole correction) then relaxed it for up to 12 steps, towards 0.12 eV/Å. Atoms tagged 0 stayed where the potentials put them, and those tagged 2 moved as one body. The undoped stacks' and crystalline oxides' values were calculated beforehand in the DFT code, with the same PAW files. A threshold shift is the vacuum step of a blank, which is the same stack with a layer of HfO₂, less this stack's.", "check_against_measurements": "This method missed its check: for six elements, differences between mean shifts were 0.32 V off, where 0.25 was allowed and predicting no change gives 0.44. That supports a large change's direction, and not its size. The other quantities are unchecked. No measured shift was compared for Ca. No measured shift was compared for Lu.", "limits": "There is no silicon channel, gate metal or fixed charge, and the layer was put at the interface by hand. The potentials have no explicit long-range electrostatics. PET-MAD's energies favour large dipoles more than r²SCAN's do, so it probably exaggerates differences between layers. The slab's free faces can set its gap. The melt's height is fixed by an assumed volume for each oxide, which the added thickness mostly repeats.", "note": "This is one small glass. Its step scatters from glass to glass by 0.6 to 1.2 V, depending on the layer, so only the mean of many is a prediction. A state's shares are as the DFT code divides it among the atoms, and another division would give other shares.", "zero_of_the_shifts": "The blank only adds HfO₂ to HfO₂, which should shift nothing, yet its vacuum step lies 0.26 ± 0.05 V from that of the stack with no layer, for an unknown cause. So the zero of these shifts is unsure by about that much, and those from the blank were mostly more negative than the measured ones.", "threshold_shift_of_all_cells_V": {"mean": -0.442, "standard_error": 0.078, "cells": 128, "mean_from_the_stack_with_no_layer": -0.178}, "r2SCAN": {"vacuum_step_hafnia_less_silica_eV": -0.203, "slab_gap_eV": 3.829, "highest_filled_state_shares": {"O": 0.85, "Si": 0.0, "Hf": 0.01, "Lu": 0.13, "Ca": 0.0}, "lowest_empty_state_shares": {"O": 0.65, "Si": 0.11, "Hf": 0.08, "Lu": 0.08, "Ca": 0.08}, "threshold_shift_V": -0.682, "largest_force_left_eV_per_angstrom": 0.152, "dopants": {"Ca": {"effective_coordination_number": 3.34, "oxygen_bond_angstrom": 2.216, "share_of_its_oxygens_on_Si": 0.88, "share_of_its_oxygens_on_Hf": 0.38}, "Lu": {"effective_coordination_number": 4.87, "oxygen_bond_angstrom": 2.193, "share_of_its_oxygens_on_Si": 0.25, "share_of_its_oxygens_on_Hf": 0.71}}, "Si_O_Si_bridges": 42, "oxygens_on_one_Si": 12, "O_O_bonds": 0}, "structure_from_the_learned_potentials": {"cell_angstrom": [10.5, 10.5, 29.0], "elements": "O Si O O O O Si O O O Si O O Si O O Si Si Si O O Si O O O Si Si O Si O O O Si O O Si Si O O Si O Si O Si O O O O Si Si O O Si O O Si O O Si O O O O O O O Si O O O Si O O O Hf O O O O O Hf O O Hf O O Hf O O O Hf O O O Hf O O O Hf O Hf O O O O O O O O O O O Hf O O Hf Hf Hf O O Hf O O Hf Hf Hf Hf Hf Hf Hf O O O Hf Hf Hf O O O O O O Hf O Lu O O O Lu Lu O O Lu O O Lu Ca O O O Ca Lu O", "tags": "0100100010110011011101001011001101001001100010000001001000010111011011111122122211121122122121122121112221121222221121222221212221111111211112121111111111111111111", "positions_angstrom": [[7.891, 5.193, 6.384], [9.208, 2.11, 10.514], [6.822, 0.282, 8.114], [1.609, 0.13, 8.064], [1.873, 1.446, 10.342], [0.536, 1.276, 5.943], [8.693, 3.921, 7.048], [8.406, 7.182, 8.085], [7.848, 2.099, 13.874], [0.491, 7.145, 7.977], [8.779, 4.965, 10.05], [7.746, 1.798, 9.94], [2.058, 3.404, 5.434], [9.74, 7.282, 9.024], [9.951, 6.036, 10.088], [6.967, 8.583, 9.839], [4.563, 2.6, 8.322], [4.694, 10.194, 11.729], [3.507, 4.918, 11.605], [7.408, 5.739, 10.46], [5.439, 8.671, 7.817], [1.371, 0.852, 16.408], [3.94, 5.146, 5.295], [1.858, 6.798, 5.704], [2.647, 7.62, 9.993], [4.308, 0.776, 5.994], [2.605, 7.809, 11.63], [3.775, 8.892, 11.955], [6.03, 9.64, 8.967], [7.02, 7.79, 5.911], [8.855, 10.182, 13.681], [3.864, 1.077, 12.01], [7.302, 1.797, 8.38], [9.783, 8.611, 9.868], [4.41, 7.724, 5.549], [0.564, 7.515, 6.381], [6.482, 7.157, 10.478], [9.622, 7.086, 5.753], [4.414, 2.258, 5.245], [3.135, 2.145, 11.064], [9.448, 1.158, 11.776], [1.221, 1.483, 8.866], [6.127, 2.892, 8.42], [3.434, 6.524, 6.031], [3.316, 5.105, 9.987], [3.928, 3.719, 7.368], [5.436, 10.142, 5.636], [4.317, 1.161, 7.585], [8.194, 6.815, 6.505], [3.628, 3.622, 5.779], [8.135, 2.38, 7.096], [1.49, 5.368, 14.734], [0.884, 2.815, 6.363], [3.536, 6.479, 7.641], [10.16, 1.707, 9.291], [1.424, 10.497, 6.442], [8.848, 4.271, 8.609], [2.868, 0.084, 5.706], [5.616, 8.594, 6.2], [9.038, 3.679, 11.069], [0.703, 9.109, 6.124], [5.156, 6.774, 9.671], [2.751, 3.487, 11.896], [5.088, 10.281, 10.126], [10.112, 3.799, 6.275], [4.101, 2.569, 9.85], [3.622, 6.522, 9.243], [1.507, 2.741, 7.879], [2.923, 6.304, 12.233], [2.633, 0.176, 15.696], [9.192, 1.282, 13.434], [1.349, 8.237, 12.532], [10.424, 0.151, 16.04], [3.042, 8.303, 19.304], [10.081, 0.543, 22.225], [8.334, 9.927, 21.939], [10.381, 2.894, 19.154], [6.582, 9.605, 23.75], [8.332, 7.203, 21.746], [8.329, 1.954, 21.739], [8.54, 1.962, 19.62], [4.815, 0.705, 17.986], [8.198, 6.235, 17.902], [4.83, 8.458, 23.328], [6.698, 8.748, 19.768], [6.673, 4.239, 16.503], [1.33, 8.459, 23.331], [1.33, 4.681, 21.941], [6.72, 0.221, 15.938], [4.83, 9.928, 21.936], [8.33, 3.205, 23.325], [6.588, 0.967, 19.98], [8.331, 4.678, 21.939], [9.766, 7.527, 15.568], [8.368, 7.579, 19.466], [3.082, 1.912, 23.695], [3.085, 7.164, 23.703], [6.604, 6.202, 20.028], [6.581, 5.792, 22.23], [3.113, 5.853, 20.163], [6.518, 4.91, 18.35], [5.242, 8.658, 17.745], [4.828, 4.68, 21.94], [6.577, 7.164, 23.698], [6.58, 1.913, 23.693], [1.449, 5.609, 18.191], [1.671, 8.208, 16.701], [4.827, 7.205, 21.743], [3.084, 0.615, 20.185], [4.828, 1.954, 21.739], [10.077, 1.911, 23.698], [1.33, 9.929, 21.938], [3.08, 0.543, 22.224], [1.327, 7.207, 21.749], [10.493, 2.007, 13.933], [6.644, 10.151, 18.071], [8.332, 8.457, 23.329], [1.387, 7.164, 19.584], [3.079, 9.605, 23.751], [1.327, 1.956, 21.741], [4.829, 3.205, 23.325], [10.082, 9.604, 23.754], [10.078, 7.162, 23.707], [10.241, 8.863, 16.922], [10.08, 5.795, 22.233], [1.296, 1.517, 19.579], [1.329, 3.207, 23.327], [6.582, 0.542, 22.223], [3.079, 5.795, 22.232], [7.008, 9.688, 14.349], [8.02, 1.322, 17.827], [1.509, 0.276, 18.004], [9.342, 4.139, 16.184], [5.577, 6.53, 13.645], [3.25, 4.746, 18.589], [4.983, 7.583, 19.478], [6.58, 4.353, 23.753], [5.093, 3.632, 18.936], [5.892, 10.213, 12.797], [10.014, 6.056, 20.095], [4.756, 6.051, 18.077], [10.08, 4.352, 23.755], [4.629, 1.797, 19.588], [3.078, 4.353, 23.755], [3.31, 9.535, 17.381], [2.742, 2.936, 19.223], [4.973, 4.847, 12.293], [4.04, 7.164, 14.632], [1.931, 7.299, 14.713], [9.898, 4.738, 18.338], [10.364, 8.282, 18.965], [10.022, 0.61, 20.151], [0.604, 3.629, 15.098], [6.864, 7.775, 14.771], [7.996, 3.818, 19.144], [7.74, 2.505, 16.078], [6.899, 3.706, 12.493], [1.418, 2.456, 16.562], [6.231, 7.46, 12.024], [8.295, 8.935, 17.784], [10.041, 9.275, 11.827], [8.19, 6.096, 15.651], [7.104, 5.246, 13.985]]}, "structure_after_r2SCAN": {"cell_angstrom": [10.5, 10.5, 29.0], "elements": "O Si O O O O Si O O O Si O O Si O O Si Si Si O O Si O O O Si Si O Si O O O Si O O Si Si O O Si O Si O Si O O O O Si Si O O Si O O Si O O Si O O O O O O O Si O O O Si O O O Hf O O O O O Hf O O Hf O O Hf O O O Hf O O O Hf O O O Hf O Hf O O O O O O O O O O O Hf O O Hf Hf Hf O O Hf O O Hf Hf Hf Hf Hf Hf Hf O O O Hf Hf Hf O O O O O O Hf O Lu O O O Lu Lu O O Lu O O Lu Ca O O O Ca Lu O", "tags": "0100100010110011011101001011001101001001100010000001001000010111011011111122122211121122122121122121112221121222221121222221212221111111211112121111111111111111111", "positions_angstrom": [[7.891, 5.193, 6.384], [9.231, 2.088, 10.454], [6.822, 0.282, 8.114], [1.609, 0.13, 8.064], [1.843, 1.43, 10.358], [0.536, 1.276, 5.943], [8.693, 3.921, 7.048], [8.406, 7.182, 8.085], [8.143, 1.87, 13.843], [0.491, 7.145, 7.977], [8.817, 4.956, 10.063], [7.74, 1.825, 9.936], [2.058, 3.404, 5.434], [9.74, 7.282, 9.024], [9.993, 6.027, 10.069], [6.949, 8.592, 9.86], [4.563, 2.6, 8.322], [4.757, 10.217, 11.715], [3.654, 4.819, 11.604], [7.474, 5.77, 10.442], [5.439, 8.671, 7.817], [1.874, 0.215, 16.022], [3.94, 5.146, 5.295], [1.858, 6.798, 5.704], [2.751, 7.567, 10.03], [4.308, 0.776, 5.994], [2.803, 7.729, 11.666], [3.816, 8.944, 11.965], [6.03, 9.64, 8.967], [7.02, 7.79, 5.911], [9.044, 9.919, 13.456], [3.899, 1.084, 12.011], [7.302, 1.797, 8.38], [9.785, 8.62, 9.844], [4.41, 7.724, 5.549], [0.564, 7.515, 6.381], [6.51, 7.14, 10.478], [9.622, 7.086, 5.753], [4.414, 2.258, 5.245], [3.128, 2.12, 11.065], [9.49, 1.04, 11.621], [1.221, 1.483, 8.866], [6.127, 2.892, 8.42], [3.434, 6.524, 6.031], [3.381, 5.056, 9.999], [3.928, 3.719, 7.368], [5.436, 10.142, 5.636], [4.317, 1.161, 7.585], [8.194, 6.815, 6.505], [3.628, 3.622, 5.779], [8.135, 2.38, 7.096], [1.962, 4.97, 14.401], [0.884, 2.815, 6.363], [3.536, 6.479, 7.641], [10.144, 1.698, 9.2], [1.424, 10.497, 6.442], [8.848, 4.271, 8.609], [2.868, 0.084, 5.706], [5.616, 8.594, 6.2], [9.105, 3.643, 11.049], [0.703, 9.109, 6.124], [5.238, 6.698, 9.608], [2.746, 3.468, 11.889], [5.072, 10.304, 10.093], [10.112, 3.799, 6.275], [4.068, 2.539, 9.831], [3.688, 6.469, 9.243], [1.507, 2.741, 7.879], [3.376, 6.3, 12.253], [2.944, -0.77, 15.319], [9.394, 1.022, 13.281], [1.499, 7.945, 12.557], [10.853, -0.366, 15.788], [3.553, 7.78, 19.088], [10.54, -0.036, 21.9], [8.793, 9.348, 21.613], [10.846, 2.299, 18.756], [7.041, 9.026, 23.424], [8.791, 6.624, 21.421], [8.788, 1.375, 21.413], [9.023, 1.363, 19.305], [5.208, 0.067, 17.72], [8.637, 5.688, 17.619], [5.29, 7.879, 23.002], [7.146, 8.174, 19.54], [7.15, 3.863, 16.139], [1.789, 7.88, 23.005], [1.789, 4.102, 21.615], [7.052, -0.2, 15.723], [5.289, 9.349, 21.61], [8.789, 2.626, 22.999], [7.041, 0.403, 19.649], [8.79, 4.1, 21.613], [10.29, 7.089, 15.38], [8.815, 6.995, 19.237], [3.541, 1.333, 23.369], [3.544, 6.584, 23.378], [7.065, 5.582, 19.74], [7.04, 5.213, 21.904], [3.515, 5.302, 19.816], [6.937, 4.386, 18.029], [5.738, 8.045, 17.484], [5.288, 4.101, 21.614], [7.036, 6.585, 23.372], [7.039, 1.334, 23.367], [1.908, 4.945, 17.789], [1.953, 7.511, 16.974], [5.286, 6.626, 21.418], [3.536, 0.04, 19.867], [5.288, 1.375, 21.413], [10.536, 1.332, 23.372], [1.789, 9.35, 21.612], [3.539, -0.036, 21.898], [1.786, 6.628, 21.423], [10.811, 1.572, 13.683], [7.066, 9.581, 17.837], [8.791, 7.878, 23.004], [1.847, 6.672, 19.038], [3.538, 9.026, 23.425], [1.786, 1.377, 21.415], [5.288, 2.626, 22.999], [10.541, 9.025, 23.428], [10.537, 6.583, 23.381], [10.567, 8.436, 16.811], [10.539, 5.216, 21.907], [1.769, 0.95, 19.278], [1.788, 2.628, 23.001], [7.042, -0.038, 21.897], [3.538, 5.216, 21.906], [7.199, 9.374, 14.092], [8.583, 0.6, 17.556], [2.047, -0.21, 17.647], [9.857, 3.685, 15.875], [5.735, 6.291, 13.624], [3.696, 4.158, 18.279], [5.435, 7.003, 19.235], [7.039, 3.774, 23.427], [5.548, 3.006, 18.466], [6.018, 10.229, 12.696], [10.491, 5.489, 19.732], [5.189, 5.492, 17.808], [10.539, 3.773, 23.429], [5.065, 1.232, 19.279], [3.538, 3.774, 23.429], [3.802, 8.862, 17.11], [3.213, 2.384, 19.002], [5.114, 4.572, 12.246], [4.301, 6.921, 14.79], [2.129, 6.931, 14.697], [10.348, 4.182, 18.022], [10.698, 7.843, 18.866], [10.503, 0.042, 19.824], [1.128, 3.174, 14.784], [7.161, 7.481, 14.604], [8.418, 3.133, 18.582], [8.253, 2.096, 16.024], [6.948, 3.337, 12.553], [2.123, 1.803, 15.955], [6.2, 7.4, 12.026], [8.667, 8.316, 17.478], [10.428, 9.232, 11.733], [8.578, 5.709, 15.396], [7.318, 5.042, 13.765]]}, "run_times": ["melt and quench of 2 cells with the learned potential PET-MAD, 64 runs (163 atoms): 2,431 to 6,362 s each on 4 vCPUs (AMD EPYC, Intel Xeon).", "r²SCAN relaxation, 128 runs (163 atoms): 152 to 1,458 s each on 16 vCPUs (AMD EPYC, Intel Xeon).", "HSE06 single point, 4 runs (163 atoms): 861 to 1,273 s each on 16 vCPUs (AMD EPYC, Intel Xeon)."]}